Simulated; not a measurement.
{"material": "amorphous SiO₂/largely crystalline HfO₂ with an oxide layer of 50% Cs and 50% Sc", "family": "dipole layers between amorphous silica and largely crystalline hafnia", "design": {"dopant": "Cs", "codopant": "Sc", "share": 50}, "added_cations_1e14_per_cm2": {"Cs": 3.63, "Sc": 3.63}, "method": "Learned potentials made this structure. NEP89 quenched the two films, and PET-MAD relaxed them, and then, with every mass set to 25 u, melted the middle of the stack at 5000 K, held it at 3200 K for 4.5 ps, cooled it to 1400 K in 9 ps and then to 100 K, and relaxed it. r²SCAN at 500 eV (PAW, Γ point, dipole correction) then relaxed it for up to 12 steps, towards 0.12 eV/Å. Atoms tagged 0 stayed where the potentials put them, and those tagged 2 moved as one body. The undoped stacks' and crystalline oxides' values were calculated beforehand in the DFT code, with the same PAW files. A threshold shift is the vacuum step of a blank, which is the same stack with a layer of HfO₂, less this stack's.", "check_against_measurements": "This method missed its check: for six elements, differences between mean shifts were 0.32 V off, where 0.25 was allowed and predicting no change gives 0.44. That supports a large change's direction, and not its size. The other quantities are unchecked. No measured shift was compared for Cs. Measured with Sc alone, in other stacks: −0.05 V for a whole film of its oxide, with fixed charge taken out (Adachi et al., ECS Transactions 11(4), 157, 2007).", "limits": "There is no silicon channel, gate metal or fixed charge, and the layer was put at the interface by hand. The potentials have no explicit long-range electrostatics. PET-MAD's energies favour large dipoles more than r²SCAN's do, so it probably exaggerates differences between layers. The slab's free faces can set its gap. The melt's height is fixed by an assumed volume for each oxide, which the added thickness mostly repeats.", "note": "This is one small glass. Its step scatters from glass to glass by 0.6 to 1.2 V, depending on the layer, so only the mean of many is a prediction. A state's shares are as the DFT code divides it among the atoms, and another division would give other shares.", "zero_of_the_shifts": "The blank only adds HfO₂ to HfO₂, which should shift nothing, yet its vacuum step lies 0.26 ± 0.05 V from that of the stack with no layer, for an unknown cause. So the zero of these shifts is unsure by about that much, and those from the blank were mostly more negative than the measured ones.", "threshold_shift_of_all_cells_V": {"mean": -1.004, "standard_error": 0.094, "cells": 127, "mean_from_the_stack_with_no_layer": -0.738}, "r2SCAN": {"vacuum_step_hafnia_less_silica_eV": -1.197, "slab_gap_eV": 2.577, "highest_filled_state_shares": {"O": 0.95, "Si": 0.05, "Hf": 0.0, "Cs": 0.0, "Sc": 0.0}, "lowest_empty_state_shares": {"O": 0.41, "Si": 0.0, "Hf": 0.57, "Cs": 0.0, "Sc": 0.02}, "threshold_shift_V": 0.43, "largest_force_left_eV_per_angstrom": 0.408, "dopants": {"Cs": {"effective_coordination_number": 6.21, "oxygen_bond_angstrom": 3.083, "share_of_its_oxygens_on_Si": 0.83, "share_of_its_oxygens_on_Hf": 0.22}, "Sc": {"effective_coordination_number": 4.03, "oxygen_bond_angstrom": 2.018, "share_of_its_oxygens_on_Si": 0.33, "share_of_its_oxygens_on_Hf": 0.6}}, "Si_O_Si_bridges": 43, "oxygens_on_one_Si": 10, "O_O_bonds": 0}, "structure_from_the_learned_potentials": {"cell_angstrom": [10.5, 10.5, 30.0], "elements": "O Si Si O O Si Si O O Si O O O O O O Si Si O O O O O Si O O O O O Si O O Si Si Si O O O O O Si O Si O O Si O Si O O O O O O Si Si Si O Si O Si O O O O O Si Si Si O O O O O Hf O O O O O Hf O Hf O Hf O O O O Hf O O O O O Hf O Hf Hf O Hf O O Hf Hf O O O O Hf O O Hf O O Hf Hf O Hf Hf O Hf Hf O O O Hf O O O O Hf O Hf O O Hf Hf O O O O O O Cs Sc O O Sc O Sc Cs O O Sc Cs Cs O O O", "tags": "1000100101101101111100110000111110100111001011001001100111001011001001112222122121212212112222211222212112121122122112121111112121122112221111111111111111111111", "positions_angstrom": [[1.888, 5.532, 10.452], [0.858, 0.258, 6.764], [0.683, 7.931, 6.416], [0.767, 7.976, 8.046], [7.571, 10.472, 16.287], [5.648, 7.048, 6.671], [1.409, 3.101, 6.829], [4.166, 6.225, 13.202], [6.904, 7.275, 5.619], [4.143, 2.397, 14.964], [0.18, 9.825, 12.179], [8.52, 2.298, 8.292], [7.345, 2.403, 10.975], [5.395, 10.007, 12.078], [2.857, 6.079, 8.136], [5.437, 2.345, 15.949], [3.243, 5.1, 14.017], [4.307, 10.165, 13.308], [1.528, 7.522, 12.417], [1.963, 9.062, 10.348], [10.346, 3.455, 6.571], [1.143, 9.414, 5.882], [4.068, 3.702, 13.959], [9.434, 9.992, 11.108], [4.306, 6.373, 6.015], [8.108, 4.556, 7.07], [7.948, 8.412, 7.703], [8.141, 2.042, 5.819], [8.019, 9.441, 11.69], [8.687, 2.331, 9.943], [9.661, 3.623, 10.23], [5.533, 4.692, 11.686], [5.023, 6.262, 11.804], [8.178, 8.204, 6.082], [6.458, 9.032, 11.329], [1.36, 10.481, 8.287], [1.685, 6.778, 5.888], [4.192, 1.19, 13.835], [6.354, 9.348, 9.717], [2.791, 9.84, 12.722], [8.206, 0.493, 6.372], [6.148, 6.028, 7.819], [8.897, 10.203, 17.138], [6.993, 0.261, 7.467], [1.854, 5.041, 13.061], [1.629, 9.059, 11.942], [1.627, 2.932, 8.416], [8.802, 3.104, 6.895], [9.917, 9.167, 9.808], [5.395, 8.51, 7.4], [6.852, 3.969, 9.321], [9.851, 1.015, 17.147], [4.179, 6.558, 10.458], [9.749, 0.4, 6.886], [2.838, 5.842, 6.542], [3.291, 5.44, 9.578], [9.177, 5.13, 10.644], [7.941, 4.861, 11.65], [6.639, 9.308, 8.135], [1.596, 1.596, 6.196], [1.323, 6.006, 11.858], [2.412, 4.269, 6.256], [6.15, 7.482, 11.78], [9.406, 1.024, 10.571], [9.667, 7.594, 5.893], [8.064, 9.692, 5.377], [6.76, 3.949, 10.977], [0.899, 9.18, 9.137], [7.376, 5.182, 8.387], [8.546, 5.892, 9.326], [10.212, 5.918, 11.591], [3.971, 4.041, 9.553], [4.555, 6.576, 22.811], [4.225, 8.326, 24.622], [3.076, 10.076, 24.196], [7.034, 4.826, 24.576], [8.469, 1.343, 20.681], [9.478, 8.329, 24.619], [7.076, 10.08, 22.617], [8.615, 3.046, 18.726], [0.413, 1.327, 23.09], [7.387, 7.515, 15.547], [5.669, 4.826, 23.098], [8.563, 10.153, 18.811], [3.079, 3.076, 24.194], [1.782, 4.832, 24.572], [0.743, 2.982, 18.959], [7.082, 6.57, 22.615], [3.224, 4.828, 20.857], [7.313, 10.091, 20.499], [4.552, 3.076, 22.803], [4.551, 10.079, 22.812], [9.804, 6.58, 22.806], [1.78, 1.327, 24.562], [9.477, 4.832, 24.623], [2.063, 10.066, 20.485], [3.198, 8.351, 20.657], [8.332, 6.577, 24.199], [5.667, 1.329, 23.101], [9.475, 1.322, 24.618], [8.331, 3.078, 24.204], [5.918, 10.225, 19.064], [1.827, 3.08, 22.61], [2.025, 3.118, 20.509], [4.611, 4.855, 19.434], [7.083, 3.077, 22.618], [0.647, 10.068, 19.073], [9.803, 3.081, 22.814], [0.703, 1.36, 20.954], [9.959, 1.384, 19.2], [9.797, 10.077, 22.801], [7.036, 8.326, 24.568], [10.016, 4.832, 18.954], [1.827, 10.074, 22.609], [1.831, 6.576, 22.61], [7.376, 3.087, 20.474], [7.427, 6.535, 20.514], [4.222, 1.331, 24.622], [4.72, 8.371, 19.172], [3.079, 6.576, 24.197], [3.522, 6.517, 18.948], [4.646, 1.315, 19.319], [2.068, 6.625, 20.488], [5.946, 4.722, 20.982], [0.688, 4.812, 20.818], [9.69, 8.78, 17.095], [0.418, 4.831, 23.095], [3.214, 1.399, 20.678], [1.784, 8.329, 24.566], [8.648, 6.557, 18.669], [0.693, 8.323, 20.949], [8.33, 10.076, 24.198], [7.033, 1.331, 24.577], [9.962, 8.295, 19.133], [5.954, 8.331, 20.877], [4.224, 4.822, 24.617], [0.417, 8.33, 23.091], [5.665, 8.328, 23.098], [0.263, 4.658, 17.127], [3.374, 3.313, 18.728], [8.49, 4.812, 20.593], [5.906, 1.388, 20.952], [2.769, 2.379, 15.85], [6.038, 6.376, 19.074], [9.59, 5.924, 14.718], [7.071, 6.6, 17.212], [0.688, 6.662, 18.993], [2.766, 5.298, 15.542], [2.08, 3.937, 16.896], [8.483, 8.319, 20.578], [6.253, 9.029, 15.731], [1.938, 9.851, 16.171], [7.137, 4.718, 16.691], [4.692, 9.217, 14.512], [7.008, 2.915, 17.057], [2.101, 2.317, 11.032], [4.55, 2.136, 7.725], [5.491, 8.138, 17.328], [5.948, 3.015, 18.89], [3.469, 10.125, 18.855]]}, "structure_after_r2SCAN": {"cell_angstrom": [10.5, 10.5, 30.0], "elements": "O Si Si O O Si Si O O Si O O O O O O Si Si O O O O O Si O O O O O Si O O Si Si Si O O O O O Si O Si O O Si O Si O O O O O O Si Si Si O Si O Si O O O O O Si Si Si O O O O O Hf O O O O O Hf O Hf O Hf O O O O Hf O O O O O Hf O Hf Hf O Hf O O Hf Hf O O O O Hf O O Hf O O Hf Hf O Hf Hf O Hf Hf O O O Hf O O O O Hf O Hf O O Hf Hf O O O O O O Cs Sc O O Sc O Sc Cs O O Sc Cs Cs O O O", "tags": "1000100101101101111100110000111110100111001011001001100111001011001001112222122121212212112222211222212112121122122112121111112121122112221111111111111111111111", "positions_angstrom": [[1.934, 5.526, 10.419], [0.858, 0.258, 6.764], [0.683, 7.931, 6.416], [0.767, 7.976, 8.046], [7.411, 10.947, 15.748], [5.648, 7.048, 6.671], [1.409, 3.101, 6.829], [4.203, 6.276, 13.183], [6.904, 7.275, 5.619], [3.91, 2.398, 14.889], [0.152, 9.747, 12.166], [8.52, 2.298, 8.292], [7.368, 2.432, 10.992], [5.38, 10.091, 11.982], [2.857, 6.079, 8.136], [4.922, 2.099, 16.182], [3.291, 5.157, 13.985], [4.235, 10.271, 13.142], [1.609, 7.51, 12.402], [1.971, 9.001, 10.31], [10.346, 3.455, 6.571], [1.143, 9.414, 5.882], [4.191, 3.793, 14.055], [9.419, 9.997, 11.093], [4.306, 6.373, 6.015], [8.108, 4.556, 7.07], [7.948, 8.412, 7.703], [8.141, 2.042, 5.819], [8.006, 9.466, 11.689], [8.696, 2.343, 9.943], [9.679, 3.629, 10.22], [5.57, 4.724, 11.706], [5.054, 6.291, 11.786], [8.178, 8.204, 6.082], [6.453, 9.07, 11.308], [1.36, 10.481, 8.287], [1.685, 6.778, 5.888], [4.165, 1.298, 13.684], [6.36, 9.371, 9.705], [2.727, 9.974, 12.568], [8.206, 0.493, 6.372], [6.148, 6.028, 7.819], [8.751, 10.602, 16.555], [6.993, 0.261, 7.467], [1.929, 5.009, 13.003], [1.617, 9.04, 11.886], [1.627, 2.932, 8.416], [8.802, 3.104, 6.895], [9.909, 9.18, 9.792], [5.395, 8.51, 7.4], [6.852, 3.969, 9.321], [9.734, 1.381, 16.592], [4.214, 6.567, 10.433], [9.749, 0.4, 6.886], [2.838, 5.842, 6.542], [3.338, 5.435, 9.559], [9.21, 5.145, 10.612], [7.97, 4.903, 11.613], [6.639, 9.308, 8.135], [1.596, 1.596, 6.196], [1.378, 5.989, 11.824], [2.412, 4.269, 6.256], [6.153, 7.532, 11.764], [9.411, 1.032, 10.578], [9.667, 7.594, 5.893], [8.064, 9.692, 5.377], [6.782, 3.974, 10.975], [0.899, 9.18, 9.137], [7.376, 5.182, 8.387], [8.556, 5.902, 9.302], [10.268, 5.936, 11.534], [4.044, 4.052, 9.56], [4.33, 6.871, 22.196], [4.0, 8.62, 24.007], [2.851, 10.371, 23.581], [6.808, 5.121, 23.96], [8.256, 1.637, 20.122], [9.253, 8.624, 24.004], [6.851, 10.374, 22.001], [8.372, 3.308, 18.145], [0.187, 1.621, 22.474], [7.218, 7.856, 15.108], [5.444, 5.12, 22.482], [8.37, 10.517, 18.211], [2.854, 3.37, 23.578], [1.556, 5.126, 23.957], [0.54, 3.287, 18.359], [6.857, 6.865, 21.999], [2.997, 5.115, 20.265], [7.065, 10.42, 19.871], [4.327, 3.371, 22.188], [4.326, 10.374, 22.196], [9.578, 6.874, 22.191], [1.555, 1.621, 23.947], [9.252, 5.126, 24.007], [1.87, 10.373, 19.875], [2.957, 8.656, 20.114], [8.107, 6.871, 23.584], [5.442, 1.623, 22.486], [9.25, 1.617, 24.002], [8.105, 3.372, 23.589], [5.729, 10.518, 18.376], [1.602, 3.375, 21.994], [1.841, 3.405, 19.91], [4.381, 5.13, 18.836], [6.857, 3.372, 22.003], [0.431, 10.362, 18.501], [9.578, 3.375, 22.199], [0.502, 1.671, 20.355], [9.751, 1.687, 18.654], [9.572, 10.371, 22.186], [6.811, 8.621, 23.953], [9.765, 5.167, 18.368], [1.602, 10.368, 21.994], [1.606, 6.871, 21.994], [7.131, 3.374, 19.905], [7.189, 6.819, 19.894], [3.996, 1.626, 24.006], [4.462, 8.662, 18.607], [2.854, 6.87, 23.582], [3.318, 6.844, 18.413], [4.438, 1.606, 18.512], [1.834, 6.918, 19.885], [5.709, 5.02, 20.404], [0.463, 5.117, 20.207], [9.488, 9.154, 16.484], [0.193, 5.125, 22.48], [3.01, 1.685, 19.94], [1.558, 8.623, 23.951], [8.407, 6.833, 18.022], [0.444, 8.6, 20.333], [8.105, 10.37, 23.583], [6.808, 1.625, 23.962], [9.728, 8.597, 18.526], [5.722, 8.623, 20.257], [3.998, 5.117, 24.001], [0.191, 8.625, 22.476], [5.44, 8.622, 22.482], [-0.056, 4.912, 16.552], [3.133, 3.603, 18.134], [8.258, 5.106, 19.988], [5.677, 1.652, 20.292], [2.378, 2.429, 15.434], [5.845, 6.542, 18.466], [9.697, 6.75, 14.464], [6.75, 6.706, 16.577], [0.461, 6.968, 18.369], [2.752, 5.434, 15.467], [1.709, 4.008, 16.494], [8.232, 8.624, 19.919], [6.124, 9.372, 15.434], [1.714, 9.956, 15.658], [6.756, 4.799, 16.022], [4.498, 9.29, 14.342], [6.841, 3.054, 16.607], [2.094, 2.338, 10.973], [4.574, 2.236, 7.619], [5.302, 8.308, 16.846], [5.742, 3.355, 18.358], [3.252, 10.349, 18.22]]}, "run_times": ["melt and quench of 2 cells with the learned potential PET-MAD, 64 runs (160 atoms): 2,066 to 4,854 s each on 4 vCPUs (AMD EPYC, Intel Xeon).", "r²SCAN relaxation, 127 runs (160 atoms): 124 to 1,353 s each on 16 vCPUs (AMD EPYC, Intel Xeon).", "HSE06 single point, 4 runs (160 atoms): 469 to 1,361 s each on 16 vCPUs (AMD EPYC, Intel Xeon)."]}